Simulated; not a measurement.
{"material": "amorphous Hf₀.₈Al₀.₂O₁.₃₈N₀.₃₅ on monolayer WSe₂", "family": "amorphous insulators on monolayer channels", "design": {"channel": "WSe2", "host": "Hf", "guest": "Al", "share": 0.2, "nitrogen": 0.2}, "what": "one periodic stack of amorphous Hf₀.₈Al₀.₂O₁.₃₈N₀.₃₅ and monolayer WSe₂, with two interfaces", "formula": "Al9Hf37W12H8N17O66Se24", "method": "A stack is periodic, with one perfect trigonal prismatic sheet of 12 formula units between the two faces of a film of the insulator. The film was melted and quenched alone by the learned potential PET-MAD, with every mass set to 25 u, and four hydrogens on each face, which extra anions balance (two H₂O in an oxide). Restraints kept it within 21 Å, the anions apart, and each hydrogen on an anion near its face. That potential, with D3's dispersion, laid the sheet on the film and set the stack's height. Then r²SCAN+rVV10 relaxed its atoms for up to about eight steps at Γ, and r²SCAN at one other k-point lined up the sheet and the film's middle by the potentials at their atoms. The insulator's edges are medians over 6 cells of the glass alone, which PET-MAD quenched and r²SCAN relaxed. They are from PBE0 with 1/ε∞ of exact exchange, in one snapshot of PET-MAD's zero-point and 300 K vibrations. The sheet is cut from the 2H crystal, as r²SCAN+rVV10 relaxes that. Its edges are the free sheet's in HSE06, each moved as spin–orbit coupling moves r²SCAN's. The code is our DFT code, but for the crystal, the spin–orbit shifts and the glass's ε∞, which are VASP's.", "check_against_measurements": {"summary": "This method failed its check, against 20 barriers for holes by photoemission on MoS₂ and WS₂ of one or more layers. A change of insulator was 1.31 eV off (root mean square), where 0.5 was allowed and predicting no change gives 1.28. The values were 1.0 eV off, and the worst, one each of TiO₂ and ZnO, 2.5 eV. Three changes of channel on silica were 0.95 eV off, against 0.57. Six conduction edges by internal photoemission were from 0.4 eV too low to 1.4 eV too high. These figures are from before hydrogen was tethered to the anions in the melt. The channel's gap, which the barrier for electrons subtracts, is unchecked, as are the density, the permittivity and the bonds.", "properties": {}}, "caveats": ["The barriers rest on the dipoles of the film's faces, which the potential and the assumed amount of hydrogen set, and the standard errors leave that out. The potential feels no long-range field, and nothing keeps a film unpolarised. So a stack's barriers are for the film's middle, between faces whose own can differ by 2 eV. An insulator that is grown on a sheet may meet it quite differently, and its screening of the sheet's gap isn't included.", "A stack has a gap if r²SCAN gives it over 0.3 eV at its one k-point. The others are averaged in, and the mean is unsound if they are the majority.", "By our own rule, a cell is partly crystallised if its cations' strongest Bragg peak is over half a perfect crystal's. Glassy ones have 0.15 to 0.4 of it, and some lie between.", "The hybrid's gaps of these glasses can miss those of real films by about 2 eV either way. Silica's is 9.9 eV against a measured 8.9 (Afanas'ev and Stesmans, 2000).", "The quick quench leaves defects in some films, such as molecules of water, or silicon with under four anions."], "this_stack": {"electron_barrier_ev": 1.445, "hole_barrier_ev": 1.661, "r2scan_gap_at_one_k_point_ev": 2.21}, "mean_of_all_stacks": {"electron_barrier_ev": 1.366, "hole_barrier_ev": 1.744, "percent_with_a_gap": 100.0}, "partly_crystallised": false, "strongest_bragg_peak_of_the_cations": 0.217, "closest_pair_across_without_hydrogen": {"atoms": "Se–O", "angstrom": 2.88}, "hydrogens_on_no_anion": 0, "oxygens_with_two_or_more_hydrogens": 0, "quench_ps": 14.4, "structure_from_learned_potential": {"lattice_angstrom": [[11.424, 0.0, 0.0], [-5.712, 9.894, 0.0], [0.0, 0.0, 24.441]], "sites_fractional": [["W", 0.1741, 0.6729, 0.0547], ["Se", 0.8407, 0.3395, 0.9869], ["Se", 0.8417, 0.3398, 0.1232], ["W", 0.3391, 0.0048, 0.0548], ["Se", 0.0079, 0.6721, 0.9861], ["Se", 0.0084, 0.6746, 0.1228], ["W", 0.1735, 0.1726, 0.0534], ["Se", 0.8423, 0.8402, 0.9852], ["Se", 0.842, 0.8399, 0.1223], ["W", 0.3411, 0.508, 0.0543], ["Se", 0.0072, 0.1735, 0.9857], ["Se", 0.0078, 0.1727, 0.1218], ["W", 0.507, 0.8391, 0.0552], ["Se", 0.174, 0.5065, 0.9864], ["Se", 0.1743, 0.5062, 0.1227], ["W", 0.5091, 0.3407, 0.0547], ["Se", 0.1747, 0.0063, 0.9853], ["Se", 0.1729, 0.007, 0.1216], ["W", 0.6755, 0.674, 0.0542], ["Se", 0.3424, 0.341, 0.9865], ["Se", 0.3414, 0.3404, 0.1209], ["W", 0.8418, 0.006, 0.0541], ["Se", 0.508, 0.6743, 0.9867], ["Se", 0.5083, 0.673, 0.1227], ["W", 0.675, 0.1732, 0.0553], ["Se", 0.3412, 0.8393, 0.9868], ["Se", 0.3402, 0.8395, 0.1231], ["W", 0.8423, 0.5068, 0.055], ["Se", 0.5065, 0.1724, 0.9881], ["Se", 0.5067, 0.1724, 0.1229], ["W", 0.0079, 0.8397, 0.0537], ["Se", 0.6759, 0.5063, 0.9869], ["Se", 0.6752, 0.5076, 0.1226], ["W", 0.0076, 0.3399, 0.0545], ["Se", 0.6741, 0.0057, 0.9875], ["Se", 0.6753, 0.006, 0.1229], ["N", 0.0631, 0.3704, 0.7331], ["N", 0.0801, 0.5276, 0.429], ["Hf", 0.7392, 0.1707, 0.5887], ["O", 0.184, 0.2102, 0.233], ["O", 0.391, 0.5606, 0.678], ["Hf", 0.7992, 0.7159, 0.5772], ["O", 0.7426, 0.8687, 0.5743], ["O", 0.2081, 0.9498, 0.2437], ["Hf", 0.9903, 0.2261, 0.6671], ["Hf", 0.3792, 0.1082, 0.5122], ["Hf", 0.7285, 0.9036, 0.7542], ["Hf", 0.1427, 0.2402, 0.4353], ["Hf", 0.5995, 0.0267, 0.4668], ["O", 0.5027, 0.3008, 0.5154], ["Al", 0.6465, 0.6962, 0.354], ["Hf", 0.2451, 0.5623, 0.7256], ["O", 0.6846, 0.0594, 0.7744], ["Hf", 0.3748, 0.4764, 0.3588], ["Hf", 0.4671, 0.9286, 0.7682], ["O", 0.9773, 0.0247, 0.4375], ["O", 0.8603, 0.2919, 0.6537], ["O", 0.9152, 0.1454, 0.5896], ["O", 0.9881, 0.345, 0.2723], ["Hf", 0.2958, 0.64, 0.4418], ["O", 0.2175, 0.9592, 0.3589], ["Hf", 0.4466, 0.4403, 0.813], ["N", 0.4847, 0.6849, 0.3953], ["Hf", 0.9096, 0.4418, 0.7097], ["O", 0.8775, 0.0421, 0.7022], ["O", 0.3084, 0.1227, 0.5876], ["Hf", 0.8784, 0.017, 0.5211], ["N", 0.7794, 0.9428, 0.8497], ["Hf", 0.363, 0.8227, 0.5535], ["Hf", 0.121, 0.7712, 0.7704], ["Hf", 0.7775, 0.1234, 0.8461], ["O", 0.8114, 0.6739, 0.8488], ["O", 0.3908, 0.0139, 0.8131], ["N", 0.242, 0.2552, 0.3575], ["O", 0.2625, 0.1556, 0.4566], ["O", 0.2972, 0.4766, 0.7888], ["Al", 0.7909, 0.6384, 0.7742], ["Al", 0.2416, 0.8741, 0.4184], ["N", 0.8448, 0.3616, 0.3601], ["O", 0.6483, 0.1527, 0.8828], ["Al", 0.0996, 0.421, 0.5481], ["N", 0.1369, 0.8726, 0.701], ["O", 0.0742, 0.6525, 0.2949], ["O", 0.478, 0.1609, 0.3134], ["O", 0.5245, 0.6154, 0.5328], ["O", 0.1146, 0.6108, 0.6857], ["O", 0.4723, 0.8106, 0.4836], ["O", 0.9451, 0.4205, 0.5372], ["O", 0.6498, 0.0205, 0.6366], ["O", 0.6555, 0.7867, 0.6833], ["O", 0.8427, 0.5103, 0.4571], ["Hf", 0.9495, 0.9082, 0.8336], ["O", 0.2479, 0.8592, 0.607], ["N", 0.249, 0.5904, 0.5372], ["O", 0.9265, 0.8132, 0.6405], ["O", 0.5471, 0.5501, 0.3178], ["Hf", 0.1133, 0.2839, 0.8026], ["O", 0.6693, 0.8518, 0.3231], ["N", 0.9652, 0.6751, 0.558], ["Hf", 0.2286, 0.8364, 0.2986], ["O", 0.6763, 0.2436, 0.4491], ["Al", 0.6328, 0.8657, 0.6261], ["O", 0.4975, 0.2736, 0.67], ["O", 0.6292, 0.5801, 0.43], ["O", 0.824, 0.794, 0.4966], ["O", 0.8116, 0.8096, 0.3838], ["O", 0.2779, 0.7338, 0.7697], ["Hf", 0.3416, 0.1563, 0.3778], ["Hf", 0.274, 0.1016, 0.806], ["O", 0.9627, 0.2269, 0.4129], ["Hf", 0.6488, 0.2264, 0.3654], ["O", 0.7091, 0.5177, 0.5454], ["O", 0.5417, 0.5412, 0.8769], ["O", 0.0517, 0.8002, 0.4352], ["O", 0.1064, 0.283, 0.5138], ["Hf", 0.0308, 0.6468, 0.4841], ["N", 0.6101, 0.5307, 0.7496], ["Hf", 0.8183, 0.0038, 0.3737], ["O", 0.3983, 0.0344, 0.4361], ["Al", 0.8433, 0.482, 0.5737], ["O", 0.7217, 0.9353, 0.457], ["O", 0.9306, 0.6092, 0.7622], ["N", 0.4981, 0.0308, 0.539], ["N", 0.2954, 0.7726, 0.3786], ["O", 0.2368, 0.7973, 0.4863], ["N", 0.0528, 0.0843, 0.7885], ["O", 0.1122, 0.1385, 0.655], ["O", 0.2722, 0.2706, 0.842], ["N", 0.2182, 0.4719, 0.3205], ["O", 0.7324, 0.3536, 0.7433], ["N", 0.1209, 0.8946, 0.8294], ["Hf", 0.0556, 0.4995, 0.3363], ["O", 0.6927, 0.3174, 0.5871], ["Hf", 0.3218, 0.0398, 0.664], ["Hf", 0.5441, 0.3755, 0.5969], ["O", 0.47, 0.2814, 0.7911], ["O", 0.3655, 0.3723, 0.5839], ["Hf", 0.0558, 0.7302, 0.6366], ["O", 0.441, 0.9866, 0.6973], ["N", 0.8623, 0.8221, 0.7607], ["O", 0.4637, 0.7627, 0.6048], ["O", 0.5327, 0.3137, 0.3949], ["O", 0.1467, 0.3778, 0.6124], ["O", 0.7789, 0.137, 0.5093], ["N", 0.6349, 0.0388, 0.3776], ["Hf", 0.1719, 0.2026, 0.5792], ["O", 0.2583, 0.1126, 0.7266], ["O", 0.9681, 0.2685, 0.8486], ["Hf", 0.0265, 0.9773, 0.7098], ["Al", 0.5795, 0.3466, 0.7337], ["Hf", 0.113, 0.263, 0.2948], ["O", 0.0504, 0.0291, 0.5431], ["O", 0.5352, 0.7943, 0.7732], ["Hf", 0.494, 0.8508, 0.3444], ["Hf", 0.8946, 0.3488, 0.4405], ["O", 0.6194, 0.5683, 0.6294], ["O", 0.4116, 0.874, 0.2777], ["Al", 0.9306, 0.8506, 0.4366], ["Hf", 0.376, 0.557, 0.5874], ["Hf", 0.6445, 0.4307, 0.4609], ["O", 0.2819, 0.4471, 0.4359], ["Hf", 0.6071, 0.7272, 0.4687], ["O", 0.9472, 0.0956, 0.3159], ["O", 0.8774, 0.5341, 0.6454], ["Al", 0.5675, 0.6094, 0.6917], ["H", 0.26, 0.2643, 0.2095], ["H", 0.1855, 0.0203, 0.2413], ["H", 0.8922, 0.2844, 0.2717], ["H", 0.4514, 0.0933, 0.285], ["H", 0.6968, 0.8658, 0.8686], ["H", 0.6392, 0.5999, 0.8769], ["H", 0.8455, 0.6295, 0.872], ["H", 0.5687, 0.1409, 0.9008]]}, "structure_after_r2scan": {"lattice_angstrom": [[11.424, 0.0, 0.0], [-5.712, 9.894, 0.0], [0.0, 0.0, 24.441]], "sites_fractional": [["W", 0.2521, 0.74, 0.0486], ["Se", 0.9183, 0.4076, 0.9798], ["Se", 0.9187, 0.4067, 0.1171], ["W", 0.4191, 0.0734, 0.0488], ["Se", 0.0853, 0.739, 0.98], ["Se", 0.0858, 0.7402, 0.1172], ["W", 0.251, 0.2394, 0.0495], ["Se", 0.9206, 0.9057, 0.9789], ["Se", 0.92, 0.9074, 0.1165], ["W", 0.4185, 0.5734, 0.0491], ["Se", 0.0877, 0.2411, 0.9798], ["Se", 0.0832, 0.2399, 0.1167], ["W", 0.5852, 0.907, 0.048], ["Se", 0.2527, 0.5733, 0.9801], ["Se", 0.2508, 0.5728, 0.1171], ["W", 0.5841, 0.4068, 0.0505], ["Se", 0.253, 0.0745, 0.9802], ["Se", 0.2519, 0.0722, 0.1171], ["W", 0.7524, 0.7409, 0.0484], ["Se", 0.4173, 0.405, 0.982], ["Se", 0.4169, 0.4067, 0.1183], ["W", 0.9209, 0.0735, 0.0478], ["Se", 0.5845, 0.7396, 0.9803], ["Se", 0.5861, 0.7415, 0.1169], ["W", 0.752, 0.2416, 0.0484], ["Se", 0.4177, 0.9063, 0.9802], ["Se", 0.4191, 0.9064, 0.1171], ["W", 0.9189, 0.5735, 0.049], ["Se", 0.5842, 0.2432, 0.9814], ["Se", 0.5854, 0.2392, 0.1178], ["W", 0.0861, 0.9061, 0.0483], ["Se", 0.75, 0.5713, 0.9815], ["Se", 0.7531, 0.5755, 0.1176], ["W", 0.0845, 0.4065, 0.0482], ["Se", 0.755, 0.0752, 0.9805], ["Se", 0.7533, 0.0738, 0.116], ["N", 0.0505, 0.363, 0.738], ["N", 0.0582, 0.5041, 0.4309], ["Hf", 0.7305, 0.1565, 0.5941], ["O", 0.1791, 0.2037, 0.233], ["O", 0.3697, 0.5457, 0.68], ["Hf", 0.7609, 0.6866, 0.5755], ["O", 0.7266, 0.8578, 0.5756], ["O", 0.1682, 0.9166, 0.241], ["Hf", 0.983, 0.2206, 0.6716], ["Hf", 0.3419, 0.0763, 0.5148], ["Hf", 0.7082, 0.8914, 0.7533], ["Hf", 0.1239, 0.2216, 0.4363], ["Hf", 0.5773, 0.0071, 0.47], ["O", 0.4768, 0.2653, 0.5166], ["Al", 0.6224, 0.6886, 0.3481], ["Hf", 0.2335, 0.5568, 0.7307], ["O", 0.6636, 0.0437, 0.7801], ["Hf", 0.3609, 0.4564, 0.361], ["Hf", 0.4462, 0.9155, 0.7733], ["O", 0.9572, 0.003, 0.4375], ["O", 0.8475, 0.2769, 0.6583], ["O", 0.9075, 0.1316, 0.5932], ["O", 0.9733, 0.327, 0.274], ["Hf", 0.276, 0.6201, 0.4418], ["O", 0.1953, 0.9382, 0.358], ["Hf", 0.4308, 0.4331, 0.8168], ["N", 0.4677, 0.6698, 0.3933], ["Hf", 0.8921, 0.4285, 0.7132], ["O", 0.8664, 0.0364, 0.7071], ["O", 0.2964, 0.1155, 0.5924], ["Hf", 0.8619, 0.0009, 0.523], ["N", 0.7546, 0.9192, 0.8516], ["Hf", 0.3371, 0.7996, 0.5544], ["Hf", 0.0987, 0.7541, 0.7659], ["Hf", 0.7526, 0.0975, 0.8529], ["O", 0.799, 0.6673, 0.8502], ["O", 0.3834, 0.0128, 0.8211], ["N", 0.2238, 0.2362, 0.3591], ["O", 0.2387, 0.1353, 0.4573], ["O", 0.2826, 0.4711, 0.7933], ["Al", 0.7712, 0.6306, 0.7752], ["Al", 0.2181, 0.8521, 0.4178], ["N", 0.8269, 0.3373, 0.3613], ["O", 0.6026, 0.1005, 0.8875], ["Al", 0.0823, 0.4046, 0.5493], ["N", 0.1087, 0.8606, 0.6982], ["O", 0.0523, 0.629, 0.2946], ["O", 0.4567, 0.135, 0.3146], ["O", 0.5259, 0.6163, 0.5384], ["O", 0.0957, 0.606, 0.6945], ["O", 0.4515, 0.7891, 0.4838], ["O", 0.9234, 0.3977, 0.5396], ["O", 0.6353, 0.0054, 0.6414], ["O", 0.6391, 0.7697, 0.683], ["O", 0.8177, 0.4871, 0.4575], ["Hf", 0.9307, 0.8951, 0.8372], ["O", 0.2211, 0.8417, 0.6057], ["N", 0.2351, 0.5718, 0.5376], ["O", 0.8874, 0.7764, 0.6376], ["O", 0.5307, 0.5346, 0.317], ["Hf", 0.0953, 0.2768, 0.8102], ["O", 0.6499, 0.8436, 0.3197], ["N", 0.9345, 0.6487, 0.5565], ["Hf", 0.2014, 0.8157, 0.2974], ["O", 0.6562, 0.221, 0.4501], ["Al", 0.6132, 0.85, 0.6267], ["O", 0.4735, 0.2546, 0.6743], ["O", 0.5892, 0.5444, 0.438], ["O", 0.8026, 0.775, 0.4966], ["O", 0.7756, 0.7847, 0.387], ["O", 0.2593, 0.7255, 0.7764], ["Hf", 0.3215, 0.1342, 0.3789], ["Hf", 0.2602, 0.0932, 0.8124], ["O", 0.9371, 0.2003, 0.4166], ["Hf", 0.63, 0.2072, 0.3664], ["O", 0.6792, 0.486, 0.5469], ["O", 0.5354, 0.5479, 0.8766], ["O", 0.0269, 0.7797, 0.4338], ["O", 0.0859, 0.2656, 0.5148], ["Hf", 0.0038, 0.6264, 0.483], ["N", 0.591, 0.5191, 0.7516], ["Hf", 0.7976, 0.9899, 0.3757], ["O", 0.3714, 0.0123, 0.4369], ["Al", 0.8191, 0.4586, 0.5749], ["O", 0.7038, 0.9207, 0.4587], ["O", 0.906, 0.5964, 0.7628], ["N", 0.4672, 0.0046, 0.5394], ["N", 0.2717, 0.7497, 0.3782], ["O", 0.2113, 0.7734, 0.4859], ["N", 0.0367, 0.0786, 0.7957], ["O", 0.102, 0.1291, 0.6599], ["O", 0.2582, 0.2652, 0.8474], ["N", 0.2011, 0.4507, 0.3237], ["O", 0.7125, 0.3391, 0.7448], ["N", 0.1025, 0.8828, 0.8238], ["Hf", 0.0377, 0.4798, 0.3376], ["O", 0.6706, 0.2929, 0.5913], ["Hf", 0.2968, 0.0208, 0.6669], ["Hf", 0.5134, 0.342, 0.5986], ["O", 0.4526, 0.2732, 0.7943], ["O", 0.345, 0.3566, 0.5796], ["Hf", 0.0234, 0.712, 0.6346], ["O", 0.4119, 0.9649, 0.7022], ["N", 0.8438, 0.8151, 0.7629], ["O", 0.4433, 0.7488, 0.6065], ["O", 0.5116, 0.2919, 0.3951], ["O", 0.1301, 0.3644, 0.6143], ["O", 0.7558, 0.1146, 0.5146], ["N", 0.6128, 0.0188, 0.38], ["Hf", 0.1505, 0.1881, 0.582], ["O", 0.2399, 0.0932, 0.7332], ["O", 0.9417, 0.2512, 0.8537], ["Hf", 0.0168, 0.9769, 0.7184], ["Al", 0.5604, 0.3348, 0.7365], ["Hf", 0.0985, 0.2452, 0.2957], ["O", 0.0387, 0.0151, 0.5438], ["O", 0.5111, 0.7792, 0.7694], ["Hf", 0.4716, 0.8357, 0.3442], ["Hf", 0.8739, 0.3266, 0.4425], ["O", 0.5865, 0.5373, 0.6311], ["O", 0.3893, 0.8648, 0.2785], ["Al", 0.9053, 0.8294, 0.4361], ["Hf", 0.3643, 0.5427, 0.5885], ["Hf", 0.6183, 0.4021, 0.4638], ["O", 0.2669, 0.4298, 0.4374], ["Hf", 0.5902, 0.7106, 0.4676], ["O", 0.9314, 0.0797, 0.3189], ["O", 0.8622, 0.5115, 0.6458], ["Al", 0.5462, 0.5921, 0.6925], ["H", 0.2638, 0.261, 0.215], ["H", 0.1624, 0.9968, 0.2348], ["H", 0.8771, 0.2664, 0.2748], ["H", 0.4351, 0.0627, 0.2885], ["H", 0.675, 0.8346, 0.8685], ["H", 0.6342, 0.5961, 0.878], ["H", 0.8334, 0.621, 0.8722], ["H", 0.5205, 0.0854, 0.8691]]}, "definitions": "The barrier for holes is the channel's valence edge less the insulator's, and that for electrons is the insulator's conduction edge less the channel's. By our own rule, the glass's valence edge passes over one filled level for every 20 anions, which in oxides usually puts it 0.2 to 0.7 eV under the highest, and with nitrogen can put it further. Its conduction edge passes over up to as many empty levels that are spread over fewer than ten atoms.", "run_times": ["r²SCAN and HSE06 on the channel in our DFT code, 2 runs (3 to 12 atoms): 24 to 45 s each on 16 vCPUs (AMD EPYC, Intel Xeon).", "melt, quench and vibrations of the glass with PET-MAD, 6 runs (109 atoms): 2,021 to 3,197 s each on 4 vCPUs (AMD EPYC).", "r²SCAN relaxation of the glass in our DFT code, 6 runs (109 atoms): 165 to 440 s each on 16 vCPUs (AMD EPYC).", "levels of the glass in our DFT code, once with HSE06 and twice with dielectric-dependent PBE0, 6 runs (109 atoms): 573 to 859 s each on 16 vCPUs (AMD EPYC, Intel Xeon).", "melt and quench of the film with PET-MAD, 16 runs (137 atoms): 1,731 to 6,063 s each on 4 vCPUs (AMD EPYC).", "relaxation of the sheet on the film with PET-MAD and D3, 16 runs (173 atoms): 442 to 648 s each on 4 vCPUs (AMD EPYC).", "r²SCAN+rVV10 relaxation of the stack in our DFT code, 16 runs (173 atoms): 139 to 261 s each on 16 vCPUs (AMD EPYC, Intel Xeon)."]}